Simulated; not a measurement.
{"formula": "Al17O21N3", "space_group": "P1", "property": "surface energy and band edges", "of": {"face": "(0 1 1)", "terminations": ["half a plane of O, with Al at 0.40 Å beneath it as cut", "half a plane of O, with 2 O at 0.15 Å and Al at 0.48 Å beneath it as cut"]}, "method": {"name": "r²SCAN on a slab", "program": "dft"}, "notes": ["The cut leaves half of one plane on each side, and a face that ends in a whole plane can have very different values.", "The cut breaks 15.2 Al–O (1.75 to 1.99 Å) and 1.9 Al–N (1.89 Å) bonds per nm², for the two new faces together.", "The slab's two sides differ, so its energy and stress are their means, and any pair of numbers is in the order of the terminations.", "The slab is bare and stoichiometric. A learned potential (PET-OMat) chose its cut.", "The remaining notes are on the crystal's structure and ground state.", "The gap in r²SCAN is typically 20 to 30% too narrow, by our tests."], "caution": "Some of these results are doubtful; see the notes after them.", "structure": {"cell": {"a": 5.656, "b": 7.923, "c": 9.643, "alpha": 66.24, "beta": 73, "gamma": 89.6}, "sites": [["Al", "1a", 0, 0, 0], ["Al", "1a", 0.0035, 0.9971, 0.5058], ["Al", "1a", 0.0824, 0.7012, 0.8335], ["Al", "1a", 0.1705, 0.1707, 0.6706], ["Al", "1a", 0.1809, 0.6571, 0.1637], ["Al", "1a", 0.2632, 0.6252, 0.5082], ["Al", "1a", 0.3358, 0.3366, 0.8489], ["Al", "1a", 0.3517, 0.3309, 0.3306], ["Al", "1a", 0.419, 0.0327, 0.1677], ["Al", "1a", 0.5026, 0.9963, 0.5072], ["Al", "1a", 0.5951, 0.9652, 0.8413], ["Al", "1a", 0.6521, 0.6619, 0.6833], ["Al", "1a", 0.6692, 0.6589, 0.1627], ["Al", "1a", 0.744, 0.3687, 0.505], ["Al", "1a", 0.8243, 0.3295, 0.8465], ["Al", "1a", 0.8287, 0.8228, 0.3447], ["Al", "1a", 0.9233, 0.294, 0.1779], ["O", "1a", 0.0096, 0.2475, 0.0021], ["O", "1a", 0.0145, 0.2391, 0.5029], ["O", "1a", 0.1456, 0.904, 0.1723], ["O", "1a", 0.1682, 0.4164, 0.1891], ["O", "1a", 0.1678, 0.4046, 0.6833], ["O", "1a", 0.1694, 0.9242, 0.6612], ["O", "1a", 0.3206, 0.089, 0.843], ["O", "1a", 0.3272, 0.0814, 0.3427], ["O", "1a", 0.338, 0.5754, 0.8327], ["O", "1a", 0.3429, 0.5828, 0.3256], ["O", "1a", 0.4944, 0.7577, 0.0202], ["O", "1a", 0.504, 0.2407, 0.9958], ["O", "1a", 0.6619, 0.4175, 0.6837], ["O", "1a", 0.6679, 0.4205, 0.1813], ["O", "1a", 0.6804, 0.9111, 0.6662], ["O", "1a", 0.6897, 0.9046, 0.1726], ["O", "1a", 0.8415, 0.0676, 0.3468], ["O", "1a", 0.8399, 0.5764, 0.8219], ["O", "1a", 0.8477, 0.5951, 0.326], ["O", "1a", 0.9982, 0.7589, 0.5003], ["O", "1a", 1.0001, 0.7455, 0.0138], ["N", "1a", 0.4823, 0.2355, 0.5063], ["N", "1a", 0.5239, 0.7585, 0.506], ["N", "1a", 0.8615, 0.0944, 0.8359]], "relaxed_in": "r²SCAN", "starting_structure": "a calculated one from the Materials Project", "slab": {"atoms": 123, "thickness_A": 21.4, "surface_cell": {"a": 5.66, "b": 9.71, "gamma": 106.5}}}, "values": {"mean_surface_energy_J_per_m2": null, "ionisation_energy_eV": null, "electron_affinity_eV": null}, "ground_state": {"method": "r²SCAN", "program": "dft", "energy_above_hull_meV_per_atom": 52, "magnetic_order": "none"}, "notes_on_the_results": {"notes": ["As cut, the slab has an electric field inside, from a polar cut or from charge that passes between its sides, and it wasn't relaxed. Another termination of this face needn't have one. Such a field tilts a slab's levels, and makes its energy depend on its thickness. So its figures are unreliable, and none is given as a value."], "on_the_method": {"known_error": "None applies, since it gives no value."}}, "run_times": {"this_property": ["The learned potential PET-OMat, first guess at the structure, which DFT may not use (41 atoms): 11 s on 4 vCPUs (Intel Xeon).", "The learned potential PET-OMat, screening and relaxations of candidate slabs, 7 runs: from 1.8 min (at most 128 atoms, 1 face) to 11 min (at most 128 atoms, 12 faces) on 16 vCPUs, summing to 32 min.", "r²SCAN single point, 23 runs: from 13 s (41 atoms, 36 k-points) to 4.5 min (123 atoms, 42 k-points, cell with vacuum) on 16 vCPUs (AMD EPYC), summing to 36 min.", "r²SCAN relaxation in a fixed cell, 2 runs (6 k-points, cell with vacuum, 6 steps): 35 s (82 atoms) and 49 s (123 atoms) on 16 vCPUs (AMD EPYC).", "r²SCAN single point with band energies, 2 runs: 8 s (41 atoms, 36 k-points, bands at 1 k-point) and 91 s (123 atoms, 9 k-points, bands at 17 k-points, cell with vacuum) on 16 vCPUs (AMD EPYC).", "r²SCAN single point with band energies (41 atoms, 16 k-points, bands at 1 k-point): 17 s on 4 vCPUs (AMD EPYC).", "HSE06 single point with band energies (41 atoms, 16 k-points, bands at 2 k-points): 29 s on 16 vCPUs (AMD EPYC).", "HSE06 single point (82 atoms, 4 k-points, cell with vacuum): 70 s on 16 vCPUs (AMD EPYC).", "Together these used 19 vCPU-hours.", "These runs were for 6 cuts of its faces together."]}}